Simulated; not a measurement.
{"defect": "Al in place of Ga", "place": "6.1 Å into the GaN from interface 1, the Ga face, (0001), of GaN under Al₂O₃", "stack": "Al₂O₃ on GaN(0001)", "series": ["Al on the Ga site of GaN in a stack of Al₂O₃ on GaN(0001), by its depth at interface 1, the Ga face, (0001), of GaN under Al₂O₃"], "model": "The clean cell has 285 atoms and is 11.5 × 11.5 Å in the plane. It repeats 13 Å of GaN and 11 Å of amorphous Al₂O₃, with no vacuum. The cell is a periodic stack of 13 Å of GaN(0001), at its own r²SCAN lattice in the plane, and 11 Å of amorphous Al₂O₃, of about 3.2 g/cm³. The channel's two faces have 14 Ga–O, 12 N–Al, 3 N–H and 1 Ga–H bonds. The film has just enough oxygen to close every shell. The learned potentials NEP89 and PET-MAD melted the film and cooled it over about 110 ps, with restraints that kept the faces' chosen bonds, the layers and a small dipole, and hindered its crystallising. It was chosen from several such quenches for a clean gap and a weak field in the channel, in r²SCAN. r²SCAN made and undid 24 defects in it, to let it settle, and relaxed its atoms and its period. A real interface has many local structures, and this is only one model. The disorder of so small a cell leaves a built-in field of about 0.9 V/nm in the film, in HSE06, which shifts its levels with depth. The Al₂O₃ has partly ordered, following the crystal, with its O in five planes, so it is no true glass, though its band edges are taken as the glass's.", "method": "Plane-wave PAW DFT in our DFT code, with waves that fade out about a cutoff of 510 eV and end at 561, the one k-point (¼, ¼, ¼) and 0.01 eV of Gaussian smearing. The meta-GGA r²SCAN and the screened hybrid HSE06 each relaxed all the atoms, at a fixed lattice. The learned potential PET-MAD, which knows no charge, relaxed 52 starts near this site and proposed 12 forms. Rough neutral single points, and then the relaxed states' orbitals, suggested which charges could be stable with the Fermi level between about -0.3 and 3.5 eV on HSE06's scale below. No charge past ±4 was tried, nor past ±2 in a cell that differs from the clean one only by an O atom or an added H. r²SCAN relaxed the likeliest forms, and some that were built by rule, with the charge +2, +1, 0 or −1. In each charge that it held, it also relaxed any new form among the lowest two that another learned potential found from those forms and 32 or more distortions. That search had two rounds, whose starts and forms are counted together, repeats included. The second had more and other distortions, and handed up to twice as many forms to r²SCAN. HSE06 relaxed the lowest of them and further starts, with the charge 0 or −1. Each charge's lowest state was then solved again, in every functional, with a free spin and a search for lower electronic states. A charge counts only if it stays at the defect. Its periodic images are removed by this study's own solution of Komsa and Pasquarello's model, with a Gaussian charge and a fitted dipole between layers of calculated permittivity, lined up at the far atoms. As a check, HSE06 relaxed each state again in a cell of twice the area, without that search. A layer's band edges are calculated apart, in the same functional on a k-mesh, and lined up by the potential at its inner atoms. They are the bulk material's, and lack a thin layer's confinement, though a monolayer's are those of the lone sheet. A crystal's have r²SCAN's shift from spin–orbit coupling, which nothing else has, and a glass's lie in the tails of its bands. No energy has vibrations or temperature.", "known_errors": "Against 10 measured levels of dangling bonds at Si and SiC under SiO₂, HSE06 was 0.58 eV off on average (28% of the gap). That failed our check, as it did no better between like cases than predicting no change. On Si its +1/0 levels were on average 0.31 eV too low (28%), and its 0/−1 levels 0.13 eV too high (12%). On SiC those of a C adatom over a second-layer C, which may not be the measured centre, were 2.01 eV too high (62%). On the hollow site, which was tried afterwards, its +1/0 level was 0.43 eV too low (13%), and its 0/−1 level 0.92 eV too high (28%). Against 46 measured levels of main-group defects in bulk crystals, placed in the middle of such stacks' channels, HSE06 gave a value for 43, and was 0.13 eV off on average (7% of the gap). That missed our marks, but beat predicting no change between like cases. Against 24 measured levels of transition metals placed likewise, HSE06 was 0.18 eV off on average (13% of the gap). That passed our check. Against 9 measured levels in insulators, which are less surely assigned, HSE06 gave a value for 7, and was 0.54 eV off on average (8% of the insulator's calculated gap), mostly too low. That missed our marks, but beat predicting no change between like cases. Against 36 measured valence offsets at insulators, HSE06 was 0.73 eV off on average (36% of their size), mostly too low. That missed our marks, but beat predicting no change between like cases. HSE06's isotropic hyperfine couplings were a median of 22% from 9 measured ones. That missed our marks, but beat predicting no change between like cases. This stack's HSE06 barrier for holes from GaN into amorphous Al₂O₃, at its (0001) face, is 0.65 eV (60%) under the median of 5 laboratories' measurements, which span 1.4 eV. This stack's HSE06 barrier for holes from GaN into amorphous Al₂O₃, at its (000-1) face, is 0.56 eV (28%) under one laboratory's measurement. This stack's HSE06 barrier for electrons from GaN into amorphous Al₂O₃, at its (0001) face, is 0.40 eV (18%) under one laboratory's measurement. A 4×4 k-mesh moved r²SCAN's formation energies of seven defects by up to 0.03 eV (about 1%) in a stack on Si that is 12 Å wide, and a Si vacancy's by 0.18 eV (about 5%) in one of 11 Å. The search for forms had one round unless the method says two, and it can miss a lower one, above all in a glass. After one round, a harder search put some charge over 0.1 eV lower in r²SCAN in 18 of 70 random defects, by 0.55 eV on average (19% of those formation energies) and up to 1.3. After two, a third round did so in 8 of 50 others, by 0.47 eV on average (23% of those formation energies) and up to 1.0. A state with fewer than two unpaired electrons had our DFT code's light search for lower electronic states, and its standard one lowered none of 180 such states. In 139 defects, VASP's r²SCAN levels on the same structures differed by 0.02 eV on average (0.8% of the first layer's HSE06 gap).", "notes": ["None of the other charges that were tried gave HSE06 a deep level in that range. This cell can't show a shallow level."], "conventions": "Edges, levels and orbitals count from each functional's own valence edge of GaN, where that layer comes nearest to the defect. A formation energy has the Fermi level there, and exchanges atoms with fcc Al and α-Ga. A solid element has its r²SCAN structure, a dense k-mesh, and no spin unless it's Cr, Mn, Fe, Co or Ni. A hybrid's energy for a metal is a doubtful zero, as the program often warned there of an unstable state, and its search lowered Co and Ni by 0.1 to 0.3 eV an atom. Atoms keep their numbers in the clean stack. The near atoms' places count from the defect's centre, with z across the layers. Each is at its periodic image nearest that, so a bond may cross the cell's edge. An IAO charge is an atom's charge in our DFT code's intrinsic atomic orbitals.", "the_site_in_the_clean_stack_in_HSE06": {"atoms": [{"atom": "Ga79", "bonds_angstrom": ["N 1.945", "N 1.947", "N 1.947", "N 1.954"], "bond_angles_degrees": [109.1, 109.3, 109.4, 109.4, 109.7, 109.9], "iao_charge": 0.86}]}, "band_edges_eV": {"HSE06": {"GaN": {"valence": 0.0, "conduction": 3.21}, "amorphous Al₂O₃": {"valence": -0.37, "conduction": 5.07}}, "HISS": {"GaN": {"valence": 0.0, "conduction": 4.06}, "amorphous Al₂O₃": {"valence": -0.62, "conduction": 5.88}}, "TASK": {"GaN": {"valence": 0.0, "conduction": 3.11}, "amorphous Al₂O₃": {"valence": -0.21, "conduction": 5.91}}, "r²SCAN": {"GaN": {"valence": 0.0, "conduction": 2.36}, "amorphous Al₂O₃": {"valence": -0.11, "conduction": 4.26}}, "G₀W₀ from HSE06, in the bulk crystal, on HSE06's scale, with no like correction to the defect's levels": {"known_error": "G₀W₀'s edges aren't shown to be better than the hybrids'. It has no vertex terms or vibrations, its gap of Si is 1.41 eV, or 26% over the 1.12 measured at room temperature, and a start from r²SCAN made seven crystals' gaps 6 to 15% narrower.", "GaN": {"valence": -0.8, "conduction": 3.11}}}, "lowest held charges as the Fermi level rises through the gap of GaN": {"HSE06": ["0"], "HISS": ["0"], "TASK": ["0"], "r²SCAN": ["0"]}, "charge_states": [{"charge": "0", "formation_energy_eV": {"HSE06": -1.86, "HISS": -1.95, "r²SCAN": -1.92}, "in_HSE06": {"net_spin_moment_mu_B": 0, "atoms": [{"atom": "Al286", "bonds_angstrom": {"N74": 1.895, "N64": 1.897, "N65": 1.897, "N94": 1.905}, "bond_angles_degrees": [108.9, 109.2, 109.3, 109.5, 109.9, 110.0], "iao_charge": 1.09}], "new_bonds_angstrom": {"N64–Al286": 1.9, "N65–Al286": 1.9, "N74–Al286": 1.89, "N94–Al286": 1.9}, "largest_move_of_a_host_atom_angstrom": {"within 5 Å": 0.05, "beyond": 0.01}, "included_correction_for_periodic_images_eV": 0.0, "near_atoms_angstrom": {"Al286": [0.0, 0.0, 0.0], "N74": [-1.72, -0.5, -0.62], "N64": [1.29, -1.25, -0.62], "N65": [0.43, 1.74, -0.62], "N94": [0.0, -0.01, 1.9], "Ga50": [0.45, 1.79, -2.57], "Ga90": [-3.07, 0.77, -0.01], "Ga49": [1.32, -1.27, -2.58], "Ga109": [1.33, -1.26, 2.58], "Ga59": [-1.76, -0.51, -2.58], "Ga82": [3.08, -0.75, -0.03], "Ga119": [-1.75, -0.53, 2.59], "Ga78": [0.88, -3.05, 0.01], "Ga76": [-0.87, 3.05, 0.01], "Ga89": [-2.21, -2.29, -0.02], "Ga83": [2.19, 2.3, -0.01], "Ga110": [0.44, 1.76, 2.62]}}, "change of HSE06's formation energy in a cell of twice the area, eV": 0.0}], "to_add_to_HSE06's_formation_energies_eV": {"with Ga from GaN that is in equilibrium with the element N": -1.12}, "charges_tried_and_not_held": {"HSE06": {"−1": "an electron lay in the stack's own empty states, wholly or in part"}, "r²SCAN": {"+2": "a hole lay in the stack's own filled states, wholly or in part", "+1": "a hole lay in the stack's own filled states, wholly or in part", "−1": "an electron lay in the stack's own empty states, wholly or in part"}}, "agreement_of_the_functionals": {"formation_energies_of_one_sign": "1 of 1"}, "run_times": ["r²SCAN relaxation in our DFT code, 9 runs (285 atoms): 75 to 462 s each on 16 vCPUs (AMD EPYC, Intel Xeon, Intel Xeon 6975P-C).", "search of the defect's forms with the learned potential PET-MAD, 2 runs (285 atoms): 236 to 311 s each on 16 vCPUs (AMD EPYC).", "r²SCAN single point with a search for lower states in our DFT code, 2 runs (285 atoms): 141 to 279 s each on 16 vCPUs (AMD EPYC, Intel Xeon).", "r²SCAN rough single points on the proposed forms in our DFT code, 2 runs (285 atoms): 138 to 410 s each on 16 vCPUs (AMD EPYC, Intel Xeon).", "relaxations with a learned potential, and not DFT, 2 runs (285 atoms): 7 to 9 s each on one shared H100.", "HSE06 relaxation in our DFT code, 2 runs (285 atoms): 342 to 393 s each on 16 vCPUs (AMD EPYC, AMD EPYC 9755).", "HSE06 single point with a search for lower states in our DFT code, 2 runs (285 atoms): 611 to 1,742 s each on 32 vCPUs (AMD EPYC, Intel Xeon).", "HSE06 relaxation in our DFT code (285 atoms): 829 s on 32 vCPUs (AMD EPYC 9755).", "HISS single point with a search for lower states in our DFT code, 2 runs (285 atoms): 607 to 1,203 s each on 32 vCPUs (AMD EPYC).", "TASK single point with a search for lower states in our DFT code, 2 runs (285 atoms): 132 to 165 s each on 16 vCPUs (AMD EPYC).", "HSE06 relaxation in our DFT code (570 atoms): 684 s on 60 vCPUs (Intel Xeon).", "HSE06 relaxation in our DFT code (570 atoms): 40 s on one H100."]}